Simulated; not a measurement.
{"formula": "HgZnCoF6", "space_group": "P-31c", "property": "magnetic ground state among collinear orders", "method": {"name": "r²SCAN+U (U = 2.3 eV on Co)", "program": "dft", "known_error": "On oxides and halides with a U in our tests, it told rightly whether a magnet has a net moment or is an antiferromagnet in 158 of 184, missed measured ordered moments by 0.3 μB on average, and gave an order to 10 of 11 that really have none. Its competing phases and elements may have used any of our builds. Put on one zero, their energies agreed within 0.13 meV per atom in nine of ten, but about one magnetic run in fifty ended in another state."}, "notes": ["The moments are spins alone, and a site's is that within a sphere whose radius is about 0.4 of its atom's shortest bond.", "The values with spin–orbit coupling rest on a further run, with no atom moved and the spins started along c. All the others leave it out.", "In our tests on five chlorides and bromides, the gap in r²SCAN with a U was up to 1.5 eV too narrow. We have tested no fluoride, whose gap may be several eV too narrow."], "caution": "Some of these results are doubtful; see the notes after them.", "values": {"magnetic_order": "antiferromagnetic", "kind_of_order_is_decided_in_this_method": false, "net_moment_μB_per_formula_unit": 0.0, "site_moments_μB": {"Co": [2.64, -2.64]}, "with_spin_orbit": {"sizes_of_spin_moments_μB": {"Co": 2.64}}, "without_it_on_the_same_k_points": {"sizes_of_spin_moments_μB": {"Co": 2.64}}, "list_of_orders": [{"order": "the ground state's order (spins opposed in 2/3 of the Co–Co pairs at 5.35 Å and 2/3 at 5.72 Å)", "energy_meV_per_magnetic_atom": -0.4}, {"order": "spins opposed in 2/3 of the Co–Co pairs at 5.35 Å and half at 5.72 Å", "energy_meV_per_magnetic_atom": -0.4}, {"order": "spins opposed in 2/3 of the Co–Co pairs at 5.35 Å and 1/3 at 5.72 Å", "energy_meV_per_magnetic_atom": -0.3}, {"order": "spins opposed in none of the Co–Co pairs at 5.35 Å and all at 5.72 Å", "energy_meV_per_magnetic_atom": -0.2}, {"order": "parallel spins", "energy_meV_per_magnetic_atom": 0}]}, "structure": {"cell": {"a": 5.346, "c": 9.62}, "sites": [["Hg", "2b", 0, 0, 0], ["Zn", "2c", "1/3", "2/3", 0.25], ["Co", "2d", "2/3", "1/3", 0.25], ["F", "12i", -0.0017, 0.3549, 0.6383]], "relaxed_in": "r²SCAN+U (U = 2.3 eV on Co)", "starting_structure": "a calculated one from the Alexandria database"}, "ground_state": {"method": "r²SCAN+U", "program": "dft", "energy_above_hull_meV_per_atom": 26}, "notes_on_the_results": {"notes": ["By their coarse meshes of k-points, the list's energies can be several meV off.", "The lowest orders that were compared lie within 1 meV per magnetic atom of each other, so in this method the crystal would order only below about 10 K, if at all, unless other pairs of spins couple more strongly.", "The magnetic order is undecided, since the lowest states are too close to rank with confidence. One of them has a net moment of 3.0 μB per formula unit, and the values are for another. Spins are opposed in 2/3 of the Co–Co pairs at 5.35 Å and in 2/3 at 5.72 Å. The spins form alternating (110) layers, 2.7 Å apart.", "This is the lowest state found from seven collinear starts. The list's distances and energies, per Co, are from rougher runs with fewer k-points, on the structure relaxed from parallel spins. With the full k-points, and relaxed only where that promised a gain, this state lies 0.4 meV per Co below parallel spins. Relaxing this order promised next to no gain, so its structure is the one to which the parallel start relaxed. In the rougher runs, an opposed order at −0.2 meV per Co has a gap in r²SCAN+U that is 0.07 eV wider than parallel spins'. The list leaves out further states, from −0.1 up.", "The electrons with a U may settle in several states, and this is the lowest that a search found in this cell."]}}